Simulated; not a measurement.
{"formula": "CrSbSe4", "space_group": "C2/m", "property": "relaxed structure and formation energy", "method": {"name": "r²SCAN+rVV10", "program": "dft", "known_error": "On layered crystals in our tests, it missed measured formation enthalpies by 0.08 eV per atom and volumes by 1.9% on average. Its competing phases and elements may have used one too. Put on one zero, their energies agreed within 0.13 meV per atom in nine of ten, but about one magnetic run in fifty ended in another state."}, "notes": ["A learned potential took the relaxation's first steps, and DFT finished it. No distortion of lower symmetry was looked for, except any that an order of spins or orbitals brings, so the crystal may be unstable against one.", "The values with spin–orbit coupling rest on a further run, with no atom moved and the spins started along c. All the others leave it out.", "The hull is built from a list of measured and predicted phases of these elements, in the same method. Most of those were relaxed by a learned potential and then loosely by DFT, which in a few left the potential's cell as it was.", "In our tests the cohesive energies of 22 transition metals missed by 0.4 eV per atom on average, and a compound carries its elements' errors in proportion.", "The states at the Fermi level are averaged over about 0.1 eV.", "A label such as Se1 counts that element's sites, in the structure's order.", "Our list of phases has no other structure of this formula, so none was compared.", "Without a U, r²SCAN+rVV10 can turn an insulating sulfide or selenide with moments into a metal, as r²SCAN did GaV₄S₈ in our tests, though most such metals had no gap in HSE06 either.", "r²SCAN+rVV10 can give a metal moments that are too large, or that the real one lacks, and can choose the wrong order."], "caution": "Some of these results are doubtful; see the notes after them.", "structure": {"cell": {"a": 12.101, "b": 3.723, "c": 6.45, "beta": 99.22}, "sites": [["Cr", "2a", 0, 0, 0], ["Sb", "2d", 0, 0.5, 0.5], ["Se", "4i", 0.1285, 0, 0.3509], ["Se", "4i", 0.3808, 0, 0.1168]], "relaxed_in": "r²SCAN+rVV10", "before_relaxation": {"source": "a calculated one from the Alexandria database", "space_group": "C2/m", "cell": {"a": 13.667, "b": 3.71, "c": 6.524, "beta": 97.81}, "sites": [["Cr", "2a", 0, 0, 0], ["Sb", "2d", 0, 0.5, 0.5], ["Se", "4i", 0.1146, 0, 0.3381], ["Se", "4i", 0.3934, 0, 0.1209]]}}, "values": {"formation_energy_eV_per_atom": -0.47, "energy_above_hull_meV_per_atom": 18, "cohesive_energy_eV_per_atom": 3.36, "band_gap_eV": 0.0, "states_at_fermi_level_per_eV_per_atom": 0.19, "unenhanced_sommerfeld_coefficient_mJ_per_K2_per_mol_of_atoms": 0.45, "density_g_per_cm3": 5.67, "volume_Å3_per_atom": 23.9, "magnetic_order": "antiferromagnetic", "kind_of_order_is_decided_in_this_method": false, "net_moment_μB_per_formula_unit": 0.0, "formation_energy_with_spin_orbit_eV_per_atom": -0.467, "band_gap_with_spin_orbit_eV": 0.0, "states_at_fermi_level_with_spin_orbit_per_eV_per_atom": 0.19, "dimensions_of_bonding": 2, "is_polar": false, "nearest_neighbours_Å": {"Cr–Se": 2.53, "Sb–Se": 2.65}, "neighbours": {"Cr": "6 Se (2 at 2.53 and 4 at 2.54 Å) [CrSe₆ octahedron, angles 86 to 94°]", "Sb": "6 Se (2 at 2.65 and 4 at 2.70 Å) [SbSe₆ octahedron, angles 86 to 94°]", "Se1": "1 Cr at 2.53 Å and 2 Sb at 2.70 Å", "Se2": "2 Cr at 2.54 Å and 1 Sb at 2.65 Å"}, "shortest_distances_of_other_pairs_Å": {"Cr–Cr": 3.72, "Sb–Sb": 3.72, "Cr–Sb": 3.72}, "lowest_mixture_of_other_formulas": [{"formula": "CrSbSe3", "space_group": "Pnma", "share_of_atoms": 0.833, "formation_energy_eV_per_atom": -0.586, "structure_is_from": "the Materials Project"}, {"formula": "Se", "share_of_atoms": 0.167}], "energy_above_that_mixture_meV_per_atom": 18}, "notes_on_the_results": {"notes": ["Through its 6 Se, Cr shares edges with 2 Cr and 4 Sb. Through its 6 Se, Sb shares edges with 4 Cr and 2 Sb.", "The strongest bonds, judged by their lengths, form layers, and the shortest contact between those is Se–Se at 3.62 Å.", "The formation energy is relative to antiferromagnetic bcc Cr, rhombohedral Sb and trigonal Se.", "The magnetic order is undecided, since the lowest states are too close to rank with confidence.", "Its electrons could fill whole bands, but these overlap the next by at least 0.71 eV."]}, "run_times": {"relaxation_and_ground_state": ["The learned potential PET-OMat, first guess at the structure, which DFT may not use (6 atoms): 10 s on 4 vCPUs (Intel Xeon).", "r²SCAN+rVV10 single point, 2 runs (6 atoms): 10 s (60 k-points, spin-polarised) and 12 s (324 k-points, light settings) on 4 vCPUs (AMD EPYC).", "r²SCAN+rVV10 single point, 16 runs (spin-polarised, light settings): from 6 s (6 atoms, 288 k-points) to 30 s (24 atoms, 96 k-points) on 16 vCPUs, summing to 3.3 min.", "r²SCAN+rVV10 relaxation, 7 runs (spin-polarised): from 11 s (6 atoms, 270 k-points, 2 steps) to 89 s (24 atoms, 160 k-points, 4 steps) on 16 vCPUs (AMD EPYC), summing to 4.2 min.", "r²SCAN+rVV10 single point with band energies (24 atoms, 160 k-points, bands at 114 k-points, spin-polarised): 1.8 min on 16 vCPUs (AMD EPYC).", "r²SCAN+rVV10 single point with density of states (24 atoms, 45 k-points, 360-point k-mesh for the density of states, spin-polarised): 66 s on 16 vCPUs (AMD EPYC).", "r²SCAN+rVV10+SOC single point with density of states (24 atoms, 45 k-points, 360-point k-mesh for the density of states): 23 min on 16 vCPUs (AMD EPYC).", "Together these used 8.8 vCPU-hours."]}}